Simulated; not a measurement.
{"formula": "Ca2TaWO6", "space_group": "P2_1/c", "property": "lattice thermal conductivity", "of": {"temperature_K": 600}, "method": {"name": "the phonons' Boltzmann equation with three-phonon, four-phonon and isotope scattering but none by spins, and wave-like tunnelling between branches, on forces from r²SCAN+U", "program": "The DFT code, phono3py 4.13 and FourPhonon 1.3, with our own scripts for the force constants", "known_error": "In our test of r²SCAN near 300 K on 7 crystals with such strongly damped phonons, it was typically a factor of 1.4 from the measured value, and mostly too low. None of those was a metal or a magnet, or held hydrogen."}, "notes": ["The crystal is taken as perfectly ordered, and any mixing of its elements on one kind of site, as in a solid solution, would usually lower the conductivity, and greatly if their masses differ widely.", "The conductivity is a mean over directions, for the perfect lattice as it is at 0 K, whether or not that survives to this temperature.", "The force constants were fitted to the forces in 36 randomly displaced supercells, with Born charges found by perturbation theory with PBEsol+U, on the crystal as relaxed in that, with a U of 6.2 eV on W.", "The strongest bonds set the cubic forces' share, which says little of a loosely held atom.", "The carriers' medians are weighted by the heat that each mode carries, and that of the free path needn't be the product of the other two. These medians follow whichever modes still carry the heat, so more scattering can raise them.", "Branches are counted from the lowest at each wavevector.", "The phonons' mesh has 315 wavevectors, and a listed mode's share of the heat is that of all its equivalent wavevectors together. The modes nearest Γ also stand for the longer waves that the mesh misses, so their shares, and those of the lowest frequencies, depend on the mesh.", "Tunnelling between branches is in the conductivity, and is left out of the shares of the heat and of the medians.", "The heat capacity and the diffusivity too are the vibrations' alone.", "Wavevectors q are in the reciprocal axes of the conventional cell.", "The values leave out spin–orbit coupling.", "The remaining notes are on the crystal's structure and ground state.", "A non-collinear magnetic order, of which none was calculated, may be lower.", "The gap in r²SCAN+U may be too narrow, but a U on Mo or W can also open a gap in a crystal that is really a metal.", "The magnetic orders were compared without spin–orbit coupling, which is strong on W, and can change which is lowest.", "r²SCAN+U can choose the wrong magnetic order, or give one to a crystal that really has none."], "caution": "Some of these results are doubtful; see the notes after them.", "structure": {"cell": {"a": 5.483, "b": 5.69, "c": 9.558, "beta": 124.64}, "sites": [["Ca", "4e", 0.266, 0.0522, 0.7528], ["Ta", "2a", 0, 0, 0], ["W", "2d", 0.5, 0, 0.5], ["O", "4e", 0.1418, 0.0389, 0.2418], ["O", "4e", 0.2481, 0.7132, 0.0568], ["O", "4e", 0.3393, 0.1934, 0.0464]], "relaxed_in": "r²SCAN+U (U = 3 eV on W)", "starting_structure": "a calculated one from the Alexandria database"}, "values": {"conductivity_W_per_m_K": 3.2, "conductivity_by_axis_W_per_m_K": {"a": 3.2, "b": 3.2, "c": 3.2}, "principal_conductivities_W_per_m_K": [3.2, 3.2, 3.4], "isotopically_pure_conductivity_W_per_m_K": 3.2, "conductivity_in_100_nm_grains_W_per_m_K": 2.7, "conductivity_by_axis_within_one_100_nm_grain_W_per_m_K": {"a": 2.8, "b": 2.7, "c": 2.6}, "frequency_below_which_heat_is_carried_in_100_nm_grains_cm-1": {"50%": 74, "90%": 305}, "percent_of_heat_by_the_lowest_three_branches_in_100_nm_grains": 64, "lattice_thermal_diffusivity_mm2_per_s": 1.0, "isochoric_heat_capacity_MJ_per_m3_K": 3.16, "heat_carriers": {"median_free_path_nm": 15, "median_speed_km_per_s": 3.1, "median_lifetime_ps": 4.4, "percent_of_heat_capacity_that_carries_half_the_heat": 0.64}, "frequency_below_which_heat_is_carried_cm-1": {"50%": 68, "90%": 250}, "percent_of_heat_by_frequency_cm-1": {"0 to 50": 34, "50 to 100": 40, "100 to 150": 9, "150 to 200": 4, "200 to 250": 2, "250 to 300": 2, "300 to 350": 1, "350 to 400": 1, "400 to 450": 1, "over 450": 5}, "percent_of_heat_by_branch": {"1": 25, "2": 24, "3": 22, "4": 4, "5": 3, "6": 1, "7 to 60": 20}, "modes_that_carry_the_most_heat": [{"branch": 3, "at": "q = (1/9, 0, 0)", "equivalent_wavevectors": 2, "frequency_cm-1": 48, "speed_km_per_s": 5.8, "lifetime_ps": 11, "percent_of_heat": 2.8}, {"branch": 3, "at": "q = (1/9, 0, −1/5)", "equivalent_wavevectors": 2, "frequency_cm-1": 45, "speed_km_per_s": 5.6, "lifetime_ps": 12, "percent_of_heat": 2.7}, {"branch": 3, "at": "q = (0, 1/7, 0)", "equivalent_wavevectors": 2, "frequency_cm-1": 54, "speed_km_per_s": 6.2, "lifetime_ps": 7.9, "percent_of_heat": 2.6}, {"branch": 3, "at": "q = (1/9, 1/7, 0)", "equivalent_wavevectors": 4, "frequency_cm-1": 73, "speed_km_per_s": 5.8, "lifetime_ps": 5.8, "percent_of_heat": 2.6}, {"branch": 3, "at": "q = (0, 0, 1/5)", "equivalent_wavevectors": 2, "frequency_cm-1": 57, "speed_km_per_s": 6.4, "lifetime_ps": 7.7, "percent_of_heat": 2.4}, {"branch": 1, "at": "q = (1/9, 0, −1/5)", "equivalent_wavevectors": 2, "frequency_cm-1": 25, "speed_km_per_s": 3.8, "lifetime_ps": 22, "percent_of_heat": 2.3}, {"branch": 2, "at": "q = (1/9, 0, 0)", "equivalent_wavevectors": 2, "frequency_cm-1": 31, "speed_km_per_s": 3.7, "lifetime_ps": 22, "percent_of_heat": 2.2}, {"branch": 3, "at": "q = (0, 1/7, 1/5)", "equivalent_wavevectors": 4, "frequency_cm-1": 72, "speed_km_per_s": 5.5, "lifetime_ps": 5.2, "percent_of_heat": 2.2}], "heat_capacity_weighted_anharmonic_linewidth_percent_of_frequency": 4.7, "cubic_forces_at_classical_thermal_displacements_percent_of_harmonic": 22, "four_phonon_percent_of_heat_carrying_phonons_scattering": 13, "tunnelling_percent_of_conductivity": 22}, "ground_state": {"method": "r²SCAN+U", "program": "dft", "energy_above_hull_meV_per_atom": 65, "magnetic_order": "antiferromagnetic"}, "notes_on_the_results": {"notes": ["The direction of the lowest principal value lies 12° from c.", "The forces are those of the antiferromagnetic state that was calculated, at 0 K. Its spins then have less symmetry than the crystal, so the fit averages the force constants over their domains, and misses the harmonic forces by 0.2%. Heat that the spins carry is left out, and so is their scattering of phonons. That scattering would lower the lattice's part, above all where the spins are disordered. In our test at 300 K, MnF₂, MnO and MnTe, and NiO and Fe₂O₃ with a U, came out at 0.7 to 1.4 times their measured conductivities, but Cr₂O₃ at 3.4 times.", "The conductivity would be 13% higher without four-phonon scattering, and unchanged in the relaxation-time approximation.", "Our own correction for the longest sound waves, which phono3py's mesh samples poorly, gives 13% of the conductivity.", "The grains' walls are taken to scatter every phonon. The conductivity in grains includes 0.71 W/(m K) of tunnelling, which was calculated again with the walls' scattering added to the modes' widths. The values by axis within one grain include tunnelling.", "Tunnelling isn't calculated again for the mean values without four-phonon scattering and with one isotope of each element, but is held at 0.71 W/(m K).", "By the fitted force constants, the lowest optical mode at Γ is 86 cm⁻¹, moving the atoms mostly along a, with 46% of its kinetic energy on Ta, 28% on W and 16% on O; and the lowest mode of the waves that double the cell, at q = (0, 0, 1/2), is 58 cm⁻¹, moving the atoms mostly along a, with 37% of its kinetic energy on Ta, 33% on W, 18% on O and 12% on Ca. A mode can be low because its atoms are heavy, so these shares needn't show which atom is held most loosely.", "At 600 K its phonons are strongly damped. Heat then also shifts their frequencies, which is left out, and can change the value by a third or more.", "A separate calculation of its harmonic spectrum, by frozen waves, found no imaginary mode at its own wavevectors.", "The remaining notes are on the crystal's structure and ground state.", "The lowest calculated mixture of competing phases rests on the fitted energy of W, with which that metal's compounds are usually off by 0.1 eV for each of its atoms, and seldom by over 0.3. Alloys and other metal-rich compounds of W are left out in r²SCAN+U, and one of them might lower the mixture.", "In rougher runs, whose k-points may differ, another magnetic order lies only 1.1 meV per W above the one that is given, and has a gap in r²SCAN+U that is about 0.3 eV narrower.", "The ground state's band edges weren't searched for again with spin–orbit coupling, so its gap with that may be too wide."]}, "run_times": {"this_property": ["Drawing of randomly displaced supercells: 2 s on 4 vCPUs (AMD EPYC).", "r²SCAN+U single point, 40 runs (spin-polarised): from 22 s (120 atoms, 2 k-points) to 3.8 min (200 atoms, 6 k-points) on 16 vCPUs, summing to 49 min.", "PBEsol+U single point, 2 runs (40 atoms, spin-polarised): 16 s (24 k-points) and 47 s (80 k-points) on 16 vCPUs (Intel Xeon).", "PBEsol+U relaxation (40 atoms, 24 k-points, spin-polarised, 5 steps): 30 s on 16 vCPUs (Intel Xeon).", "PBEsol+U single point with band energies, 3 runs (40 atoms, 80 k-points, spin-polarised): from 65 s (bands at 27 k-points) to 2.6 min (bands at 54 k-points) on 16 vCPUs (Intel Xeon), summing to 6.2 min.", "PBEsol+U DFPT permittivity and Born charges with their ground state (40 atoms, 36 k-points, further k-points of its own for the field's response, spin-polarised): 3.0 min on 16 vCPUs (Intel Xeon).", "phono3py and FourPhonon, phonon Boltzmann transport with three-phonon scattering and randomly sampled four-phonon processes, after a fit of force constants to given forces (20 atoms, 315 three-phonon q-points): 5.7 min on 16 vCPUs (AMD EPYC).", "Together these used 17 vCPU-hours."]}}